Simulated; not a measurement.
{"formula": "Ba2MgC6O6N6", "space_group": "R-3", "property": "point defect", "of": {"defect": "K on Ba's site"}, "method": {"name": "DD-RSH-CAM supercell at one k-point, with the atoms held where r²SCAN left them after a search in PBEsol, and corrected for its size", "program": "VASP 6.6.1, with our DFT code for the band gap and the permittivities, and pydefect 0.10.1 for the correction", "known_error": "Four deep acceptors' levels were 0.4 to 1.2 eV deeper than measured."}, "notes": ["Charges from +1 to −1 were calculated, in a supercell of 84 atoms whose images lie 9.9 Å apart. There, at one mean-value k-point, away from Γ, VASP relaxed eight defect structures with PBEsol, and then, with r²SCAN, the best at each charge that the defect held. A relaxation stops, often at its first step in the second functional, once it is predicted to gain under 4 meV more in the first or 8 meV in the second, and that gain is counted. One that runs out of steps may have up to 50 meV left. The size correction (after Kumagai and Oba) uses a static permittivity of 6.9 to 8.7 by axis.", "Only the nearest neighbours are listed, so longer bonds may be left out.", "In our tests on nine oxides of Zn, Cd or main-group metals, DD-RSH-CAM's gap was always wider than the measured one, by 0.7 eV on average. So this gap may be too wide, and levels may lie nearer one edge or both than is given.", "The remaining notes are on the crystal's structure and ground state.", "The gap in r²SCAN is typically 20 to 30% too narrow, by our tests."], "caution": "Some of these results are doubtful; see the notes after them.", "structure": {"cell": {"a": 6.986, "c": 16.975}, "sites": [["Ba", "6c", 0, 0, 0.216], ["Mg", "3a", 0, 0, 0], ["C", "18f", 0.0583, 0.2121, 0.5896], ["O", "18f", 0.0265, 0.7772, 0.0778], ["N", "18f", 0.0595, 0.219, 0.4101]], "relaxed_in": "r²SCAN", "starting_structure": "a measured one from the Crystallography Open Database"}, "values": {"host_band_gap_eV": 7.36, "stable_charges": [0, -1], "further_charges_may_be_stable": true, "transition_levels": [{"charges": "0/-1", "above_valence_band_eV": 1.36, "below_conduction_band_eV": 6.0}]}, "ground_state": {"method": "r²SCAN", "program": "our DFT code", "energy_above_hull_meV_per_atom": 2, "magnetic_order": "none"}, "notes_on_the_results": {"notes": ["VASP then ran DD-RSH-CAM on three of the defect's structures and on the perfect cell, with the atoms held. Those are the states that were stable in r²SCAN or might become so, and the hybrid hasn't tested any other charge. The valence-band top is the perfect cell's highest level, moved by r²SCAN's step from its k-point to the true top, and the gap of 7.4 eV is DD-RSH-CAM's by our DFT code. DD-RSH-CAM's share of exact exchange falls from 100% at short range to 30% at long range, which is the inverse of the crystal's electronic permittivity, and is half way between at 0.3 Å.", "As the Fermi level rises through the gap, the defect's charge goes from 0 to −1. (0/−1) lies 1.36 eV above the valence-band top and 6.00 eV below the conduction-band bottom. No positive state was found to be stable in the gap (but no starting structure put a second hole into the first one's distortion).", "Counting from the valence-band top, the study from r²SCAN's energies, in HSE06's gap of 5.7 eV, has (0/−1) at 1.25 eV. That puts (0/−1) 4.44 eV below HSE06's conduction-band bottom. That study's energy at a charge of 0 isn't plain r²SCAN's, whose self-interaction tends to spread a carrier. The trapped hole's energy is taken from its orbital, as calculated in the same structure without that carrier.", "At a charge of −1, it has 3 N at 2.82 Å, 6 O at 2.94 to 2.97 Å and 3 C at 3.32 Å, where Ba had 3 N at 2.82 Å, 6 O at 2.87 to 2.93 Å and 3 C at 3.32 Å. At a charge of 0, with one unpaired electron and 67% of the atoms' spin on one N, it has 3 N at 2.79 to 3.03 Å, 6 O at 2.89 to 3.01 Å and 3 C at 3.26 to 3.41 Å, where Ba had 3 N at 2.82 Å, 6 O at 2.87 to 2.93 Å and 3 C at 3.32 Å.", "At a charge of 0, DD-RSH-CAM leaves a force of 0.9 eV/Å, net of any in the perfect cell, on an atom, so that state might gain up to some tenths of an eV by relaxing. With self-interaction taken out, the study in r²SCAN traps a hole 1.25 eV from the valence-band top, at a charge of 0. Methods can differ by half an eV or more on such a carrier, even on one structure."]}, "run_times": {"this_property": ["Our DFT code, r²SCAN DFPT permittivity and Born charges with their ground state (21 atoms, 50 k-points, further k-points of its own for the field's response): 9 s on 16 vCPUs (AMD EPYC).", "Our DFT code, RPA@r²SCAN dielectric matrix at one q-point with its ground state (21 atoms, 4 k-points, 998 empty bands, 150 eV screening cutoff): 19 s on 16 vCPUs (AMD EPYC).", "Our DFT code, DD-RSH-CAM single point (21 atoms, 3×3×3 k-mesh): 35 s on 16 vCPUs (AMD EPYC).", "Our DFT code, DD-RSH-CAM's screened stand-in single point with band energies (21 atoms, 3×3×3 k-mesh, bands at 2 k-points): 38 s on 16 vCPUs (AMD EPYC).", "Our DFT code, r²SCAN single point (21 atoms, 50 k-points): 9 s on 4 vCPUs (AMD EPYC).", "Our DFT code, HSE06 single point with band energies (21 atoms, 3×3×3 k-mesh, bands at 2 k-points): 35 s on 16 vCPUs (AMD EPYC).", "Our DFT code, r²SCAN single point with band energies (21 atoms, 98 k-points, bands at 4 k-points): 12 s on 4 vCPUs (AMD EPYC).", "Our DFT code, r²SCAN DFPT Γ-point phonons, permittivity and Born charges with their ground state (21 atoms, 50 k-points, further k-points of its own for the field's response): 28 s on 16 vCPUs (AMD EPYC).", "pydefect, finite-size charge corrections, 15 runs: 2 to 6 s each on 4 vCPUs (AMD EPYC), summing to 51 s.", "Its runs, timed or not, include those on the perfect crystal, and the semilocal search for the defect's structures."]}}